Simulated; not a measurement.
{"formula": "K2NiWO2(PO4)2", "space_group": "P4_12_12", "property": "electric field gradients and quadrupole couplings", "method": {"name": "r²SCAN+U (U = 2.4 eV on Ni and 3 eV on W)", "program": "our DFT code", "known_error": "In our tests on 74 crystals, none a known magnet or with a U, 83 quadrupole couplings lay typically 10% from the measured ones, but small ones can be far off, and in four salts with nearly degenerate d orbitals Fe's Mössbauer splittings were mostly 1.6 to 3 times too large."}, "notes": ["The gradients are for atoms at rest. Vzz is the tensor's principal value of largest size. A coupling is the size of eQVzz/h, for the isotope's tabulated quadrupole moment Q (Stone, IAEA, INDC(NDS)-0833, 2021). A site's number counts its element's sites in the structure's order.", "Spin–orbit coupling is left out, which can move the gradients at and beside W. In our tests it moved some heavy elements' by next to nothing, and Bi's in Bi₂Se₃ by over half.", "The gradient at Ni is less sure than the known error says. In our repeats of gradients over 0.3 × 10²¹ V/m² that passed our other checks, our DFT code's and VASP's sizes differed by over a quarter at 17 of 48 sites of Ni and 12 of 44 of Ir, against 4% of all others.", "We haven't compared a gradient at W with measurement, so the known error doesn't cover it.", "The gradients are those of the magnetic state, whose order, uneven filling of the orbitals or slight distortion can give a site a gradient or an asymmetry that the structure's symmetry forbids. Where it makes a site's atoms differ, the largest is given. An NQR line leaves out the hyperfine field of that order, which would split it.", "The remaining notes are on the crystal's structure and ground state.", "In our tests on oxides of divalent Mn or Ni, the gap in r²SCAN with a U was mostly too narrow, by up to 1.8 eV.", "r²SCAN+U can choose the wrong magnetic order, or give one to a crystal that really has none."], "caution": "Some of these results are doubtful; see the notes after them.", "structure": {"cell": {"a": 9.177, "c": 10.706}, "sites": [["K", "8b", -0.0016, 0.2854, 0.2123], ["Ni", "4a", 0.8632, 0.8632, 0], ["W", "4a", 0.3906, 0.3906, 0], ["P", "8b", 0.1699, 0.6782, 0.0027], ["O", "8b", 0.0082, 0.0442, 0.6319], ["O", "8b", 0.0067, 0.6834, 0.9834], ["O", "8b", 0.0161, 0.2811, 0.778], ["O", "8b", 0.2189, 0.7623, 0.1212], ["O", "8b", 0.2393, 0.2466, 0.6413]], "relaxed_in": "r²SCAN+U (U = 2.4 eV on Ni and 3 eV on W)", "starting_structure": "a measured one from the Crystallography Open Database"}, "values": {"sites": {"K": {"Vzz_1e21_V_per_m2": -3.21, "asymmetry": 0.58, "Vzz_axis": "at 27° to its shortest bond (to O)", "isotope": "39K", "quadrupole_coupling_size_MHz": 4.68, "highest_NQR_line_MHz": 2.46}, "Ni": {"Vzz_1e21_V_per_m2": 2.15, "asymmetry": 0.13, "isotope": "61Ni", "quadrupole_coupling_size_MHz": 8.41, "highest_NQR_line_MHz": 4.22}, "W": {"Vzz_1e21_V_per_m2": 25.1, "asymmetry": 0.68}, "P": {"Vzz_1e21_V_per_m2": 3.33, "asymmetry": 0.82}, "O1": {"Vzz_1e21_V_per_m2": 3.14, "asymmetry": 0.69, "isotope": "17O", "quadrupole_coupling_size_MHz": 1.95, "highest_NQR_line_MHz": 0.541}, "O2": {"Vzz_1e21_V_per_m2": 8.54, "asymmetry": 0.42, "isotope": "17O", "quadrupole_coupling_size_MHz": 5.28, "highest_NQR_line_MHz": 1.54}, "O3": {"Vzz_1e21_V_per_m2": 10.5, "asymmetry": 0.19, "isotope": "17O", "quadrupole_coupling_size_MHz": 6.52, "highest_NQR_line_MHz": 1.94}, "O4": {"Vzz_1e21_V_per_m2": 9.73, "asymmetry": 0.17, "isotope": "17O", "quadrupole_coupling_size_MHz": 6.02, "highest_NQR_line_MHz": 1.8}, "O5": {"Vzz_1e21_V_per_m2": 8.77, "asymmetry": 0.34, "isotope": "17O", "quadrupole_coupling_size_MHz": 5.43, "highest_NQR_line_MHz": 1.59}}}, "ground_state": {"method": "r²SCAN+U", "program": "our DFT code", "energy_above_hull_meV_per_atom": 0, "magnetic_order": "ferromagnetic", "kind_of_order_is_decided_in_this_method": false}, "notes_on_the_results": {"notes": ["Where the asymmetry is near 1, Vzz's sign and axis say little.", "The remaining notes are on the crystal's structure and ground state.", "The magnetic order is undecided, since the lowest states are too close to rank with confidence."]}, "run_times": {"this_property": ["Our DFT code, r²SCAN+U single point with electric field gradients (64 atoms, 54 k-points, spin-polarised): 5.0 min on 16 vCPUs (AMD EPYC)."]}}